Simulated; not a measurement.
{"formula": "Y3Mg3Ir2Ag", "space_group": "P-62m", "property": "surface energy and work function", "of": {"face": "(1 1 -2 0)", "terminations": ["Mg, with 2 Y at 0.31 Å beneath it as cut", "2 Mg, with Ir2Ag at 0.94 Å beneath it as cut"]}, "method": {"name": "r²SCAN on a slab", "program": "dft", "known_error": "In our r²SCAN tests, work functions were 0.2 eV too low on average and up to 0.7 (37 faces of 16 crystals), and five elements' mean surface energies within 21% of measurement; compounds' are untested."}, "notes": ["The surface stress is rough: in our test on one face of a metal, it went from 0.8 to 1.9 N/m with the mesh and the thickness.", "The cut breaks 19.3 Y–Mg (3.14 to 3.39 Å), 7.7 Mg–Ir (2.81 Å), 7.7 Y–Ir (3.00 Å) and 1.9 Y–Ag (3.12 Å) bonds per nm², for the two new faces together.", "The slab's two sides differ, so its energy and stress are their means, and any pair of numbers is in the order of the terminations.", "The slab is bare and stoichiometric. A learned potential (PET-OMat) chose its cut and starting positions, from which r²SCAN relaxed it, with its middle held. A reconstruction may have been missed, and no other thickness was tried.", "The values leave out spin–orbit coupling."], "values": {"mean_surface_energy_J_per_m2": 1.12, "work_function_eV": [3.07, 3.46], "mean_tensile_surface_stress_averaged_over_directions_N_per_m": 1.6, "outer_atoms_move_out_from_slab_middle_A": [{"Mg": 0.1}, {"Mg": 0.06}]}, "structure": {"cell": {"a": 7.401, "c": 4.034}, "sites": [["Y", "3f", 0.4215, 0, 0], ["Mg", "3g", 0.7469, 0, 0.5], ["Ir", "2d", "1/3", "2/3", 0.5], ["Ag", "1a", 0, 0, 0]], "relaxed_in": "r²SCAN", "starting_structure": "a calculated one from the Open Quantum Materials Database", "slab": {"atoms": 27, "thickness_A": 11.1, "surface_cell": {"a": 4.03, "b": 12.82, "gamma": 90.0}}}, "ground_state": {"method": "r²SCAN", "program": "dft", "energy_above_hull_meV_per_atom": 12, "magnetic_order": "none"}, "notes_on_the_results": {"notes": ["Another cut of this face gives 1.13 J/m², as the mean of its two sides."]}, "run_times": {"this_property": ["The learned potential PET-OMat, first guess at the structure, which DFT may not use (9 atoms): 9 s on 4 vCPUs (AMD EPYC).", "The learned potential PET-OMat, screening and relaxations of candidate slabs, 4 runs (at most 112 atoms): from 25 s (1 face) to 3.1 min (10 faces) on 16 vCPUs (AMD EPYC), summing to 4.9 min.", "r²SCAN relaxation in a fixed cell, 5 runs (cell with vacuum, 5 steps): from 55 s (27 atoms, 25 k-points) to 4.0 min (54 atoms, 18 k-points) on 16 vCPUs (Intel Xeon), summing to 8.7 min.", "r²SCAN single point, 7 runs: from 26 s (27 atoms, 64 k-points, cell with vacuum) to 3.0 min (54 atoms, 42 k-points, cell with vacuum) on 16 vCPUs (Intel Xeon), summing to 10 min.", "r²SCAN single point, 3 runs (9 atoms): from 57 s (1,088 k-points) to 3.9 min (1,260 k-points) on 4 vCPUs (Intel Xeon), summing to 7.6 min.", "Together these used 6.9 vCPU-hours.", "These runs were for 5 cuts of its faces together."]}}